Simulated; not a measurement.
{"film": "amorphous In–Ga–Zn oxide (In:Ga:Zn = 1:2:1)", "defect": "an oxygen vacancy", "method": "Plane-wave PAW DFT in VASP 6.6.1, with the potentials In_d, Ga_d_GW, Zn, O and H, at 450 eV, in a periodic amorphous cell of about 72 metal atoms, made self-consistent at the one k-point (¼, ¼, ¼). Each run begins with a rough one in PBEsol, which in a charged cell gives a BRMIX warning, as it starts from neutral atoms. Every run is a single point at a structure that r²SCAN relaxed in our DFT code, in a cell that a learned potential had quenched. A defect's structure is a minimum from a search about one site. It needn't be the lowest there, nor its charge the stable one. The cell has one defect for about 100 O, and a uniform background cancels any charge. Its O are matched to the perfect film's by the least movement, which also names any vacant site, and a distance from the defect is from the nearest of that site and its H. The O K edge is the absorption of X-rays by one O's 1s electron, in the dipole approximation, as the mean of three polarisations. The cell is made self-consistent, without spin, with a whole 1s electron or half of one taken from that O and from the cell, in the meta-GGA r²SCAN or LAK. With that density held, the empty levels are found at four special k-points. A line's energy is its level, plus the cost in total energy of the whole hole in the same functional, plus one constant for each method, which puts crystalline ZnO's highest peak at 537.6 eV, the median of seven published spectra, which span 1.1 eV. Lines are Gaussians, 1 eV wide at half height, and there are no vibrations or excitations of a second electron. Everything is for 528 to 548 eV. The edge is where the cross-section first reaches 0.25 Mb, the mean energy is weighted by it, and a peak is a maximum that stands out by 3% of the highest. An initial-state shift is the depth of r²SCAN's 1s level with no hole, less the mean in the perfect cell. For that, the levels of the half of the atoms that lie furthest from the defect are aligned with the perfect cell's. The O is the hydroxyl's, or at a vacancy the one within 4 Å whose level the vacancy changes most, up or down. It's compared with the O at the same site of the perfect film. A film's spectrum would be the mean over all its O. The initial-state shifts aren't corrected for the charged defect's periodic images or background. In, Ga and Zn count as bonded to O within 2.65, 2.35 and 2.5 Å, and to H within 2.45, 2.2 and 2.25, and H to O within 1.3.", "film's_making": "The film is modelled by 8 cubic, periodic and stoichiometric cells of 171 atoms, with no surface and no hydrogen of their own. A learned potential cooled each from a melt, at 10 K/ps from 1,900 to 700 K, at no pressure. r²SCAN relaxed the cells to zero pressure, though a cube keeps a shear stress of about 1 GPa, and aged them: it put a vacancy (neutral, and +2) or a proton at each O, or a hydride beside each metal atom, relaxed, undid that and relaxed again, and kept any form that was over 0.04 eV lower with no O–O or metal–metal bond. A wider search can still find lower ones. A sputtered or ALD film isn't made so, and its structure may differ.", "known_errors": "At three sites in r²SCAN with a whole hole, a 3×3×3 mesh in place of the four k-points changed the cross-section by 1% on average, and moved the edge and peaks by at most 0.1 eV, though a faint peak can come or go. No larger cell was tried, and no second code has repeated a spectrum.", "lab_check": "Six measured peaks of crystalline β-Ga₂O₃, In₂O₃ and Mg(OH)₂ were compared with our nearest ones. On the scale that we had fixed beforehand, from the highest peaks of ZnO and MgO, r²SCAN's with a whole hole were 1.0 eV off on average, or 30% of the peaks' spacing, which misses our bar of 15%. That matched different peaks of MgO, so after seeing the spectra we set the scale here on ZnO alone. On it the miss is 0.5 eV (15%) with a whole hole in either functional, which is no fresh test. Half a hole does as well on the oxides, but gives no separate first peak in the hydroxide. The heights weren't checked, and we found no measured spectrum of a film like these or of a defect.", "series": "O K edges: oxygen vacancies in amorphous In–Ga–Zn oxide (In:Ga:Zn = 1:2:1)", "cell": {"name": "cell 7, site 159", "atoms_with_no_defect": "In18 Ga36 Zn18 O99", "side_Å": 12.81, "film's_density_g/cm³": 5.66}, "charge": "+2", "metals_about_the_vacant_site_in_the_perfect_film": "Ga2Zn", "atoms_within_4_Å_of_the_defect_or_described_below,_by_their_numbers_in_this_cell,_xyz_in_Å": "the vacant site: 0.00 0.00 0.00; Ga 45: -2.08 -1.09 -0.79; Zn 56: 0.23 -1.98 1.75; O 83: -0.45 2.50 -0.76; O 132: -0.58 -0.41 2.58; Ga 30: 0.90 1.82 -1.76; O 141: 2.00 -1.44 -1.28; O 106: -0.82 -1.92 -1.89; Ga 33: -0.11 2.67 1.07; O 121: 2.37 1.55 -0.84; O 122: -2.92 -0.10 0.56; O 115: -1.38 -2.69 0.48; Ga 40: -2.19 0.41 2.16; O 117: -2.32 0.23 -2.12; O 125: 1.59 2.24 1.71; O 156: -1.64 2.18 2.01; O 161: 0.71 0.78 -3.33; Zn 55: 1.39 -1.23 -3.08; In 15: 3.53 -0.12 -0.76; O 77: 1.74 -3.11 1.02; Ga 20: -0.61 -3.55 -1.00", "O": "atom 83", "is": "the most changed O within 4 Å", "neighbours_(and_how_many_O_each_metal_has)": "Ga at 1.82 Å (4 O), Ga at 1.87 Å (4 O), In at 2.27 Å (6 O)", "from_the_defect_Å": 2.66, "in_the_perfect_film": "Ga at 1.85 Å (4 O), Ga at 1.86 Å (4 O), In at 2.16 Å (6 O)", "moved_from_there_Å": 0.13, "initial-state_shift_in_r²SCAN_eV": 0.5, "of_which_the_change_from_the_perfect_film_eV": 0.52, "absorption_in_the_perfect_film": {"cross-section_in_Mb_at_every_0.5_eV_from_528_eV": {"r²SCAN, whole hole": "0.00 0.00 0.00 0.00 0.00 0.00 0.01 0.03 0.09 0.22 0.45 0.81 1.05 0.97 0.88 0.86 0.86 0.89 0.99 1.07 1.00 0.90 0.83 0.70 0.58 0.53 0.48 0.43 0.37 0.30 0.25 0.24 0.23 0.24 0.26 0.26 0.26 0.28 0.28 0.29 0.32", "r²SCAN, half a hole": "0.00 0.00 0.00 0.00 0.00 0.01 0.02 0.06 0.10 0.18 0.35 0.61 0.79 0.83 0.89 0.93 0.93 0.97 1.06 1.15 1.21 1.26 1.19 0.98 0.84 0.76 0.71 0.63 0.51 0.39 0.32 0.30 0.29 0.31 0.31 0.30 0.31 0.31 0.31 0.34 0.37", "LAK, whole hole": "0.00 0.00 0.00 0.00 0.00 0.00 0.01 0.03 0.10 0.22 0.44 0.78 1.02 0.97 0.88 0.86 0.86 0.90 0.99 1.02 0.94 0.85 0.82 0.69 0.55 0.50 0.45 0.41 0.35 0.29 0.24 0.23 0.23 0.24 0.26 0.26 0.25 0.27 0.28 0.29 0.32"}, "peaks_in_eV_(and_Mb)": {"r²SCAN, whole hole": "534.0 (1.05), 537.5 (1.07)", "r²SCAN, half a hole": "538.6 (1.26)", "LAK, whole hole": "534.1 (1.03), 537.4 (1.03)"}, "edge_eV": {"r²SCAN, whole hole": 532.6, "r²SCAN, half a hole": 532.75, "LAK, whole hole": 532.6}, "mean_energy_eV": {"r²SCAN, whole hole": 538.36, "r²SCAN, half a hole": 538.81, "LAK, whole hole": 538.34}}, "absorption_with_the_defect": {"cross-section_in_Mb_at_every_0.5_eV_from_528_eV": {"r²SCAN, whole hole": "0.00 0.00 0.00 0.00 0.00 0.00 0.01 0.06 0.16 0.32 0.60 1.03 1.28 1.09 0.81 0.74 0.84 0.89 0.92 0.92 0.84 0.72 0.64 0.62 0.58 0.51 0.45 0.40 0.37 0.35 0.33 0.30 0.26 0.25 0.24 0.25 0.25 0.25 0.27 0.28 0.29", "r²SCAN, half a hole": "0.00 0.00 0.00 0.00 0.00 0.00 0.02 0.07 0.15 0.27 0.46 0.77 1.08 1.09 0.93 0.92 0.92 0.98 1.07 1.08 1.05 1.00 0.96 0.90 0.81 0.70 0.62 0.57 0.52 0.48 0.42 0.35 0.32 0.31 0.30 0.29 0.28 0.29 0.30 0.30 0.32", "LAK, whole hole": "0.00 0.00 0.00 0.00 0.00 0.00 0.02 0.09 0.19 0.35 0.62 1.00 1.19 1.04 0.78 0.71 0.83 0.90 0.93 0.91 0.80 0.69 0.63 0.61 0.58 0.51 0.42 0.37 0.35 0.33 0.32 0.29 0.25 0.23 0.23 0.25 0.25 0.25 0.26 0.27 0.28"}, "peaks_in_eV_(and_Mb)": {"r²SCAN, whole hole": "534.0 (1.28), 537.3 (0.92)", "r²SCAN, half a hole": "534.2 (1.13), 537.3 (1.09)", "LAK, whole hole": "534.0 (1.19), 537.1 (0.93)"}, "edge_eV": {"r²SCAN, whole hole": 532.32, "r²SCAN, half a hole": 532.43, "LAK, whole hole": 532.24}, "mean_energy_eV": {"r²SCAN, whole hole": 538.15, "r²SCAN, half a hole": 538.56, "LAK, whole hole": 538.09}}, "change_from_the_perfect_film_eV": {"edge": {"r²SCAN, whole hole": -0.28, "r²SCAN, half a hole": -0.31, "LAK, whole hole": -0.36}, "mean energy": {"r²SCAN, whole hole": -0.22, "r²SCAN, half a hole": -0.26, "LAK, whole hole": -0.25}}, "run_times": ["r²SCAN ground state, with core levels and field gradients, in VASP, 2 runs (170 to 171 atoms): 662 to 794 s each on 16 vCPUs (AMD EPYC).", "r²SCAN single point with a core hole, and its absorption at that density, in VASP, 2 runs (170 to 171 atoms): 2,697 to 2,894 s each on 16 vCPUs (AMD EPYC, Intel Xeon).", "r²SCAN single point with half a core hole, and its absorption at that density, in VASP, 2 runs (170 to 171 atoms): 2,085 to 2,277 s each on 16 vCPUs (AMD EPYC, Intel Xeon).", "LAK single point with a core hole, and its absorption at that density, in VASP, 2 runs (170 to 171 atoms): 1,843 to 2,242 s each on 16 vCPUs (Intel Xeon).", "LAK ground state, with core levels and field gradients, in VASP, 2 runs (170 to 171 atoms): 570 to 914 s each on 16 vCPUs (AMD EPYC, Intel Xeon)."]}